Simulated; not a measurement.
{"formula": "C3H3CuN2", "space_group": "P2_1/c", "property": "Bader charges", "method": {"name": "r²SCAN+rVV10, with Bader's analysis of the density", "program": "our DFT code", "known_error": "In our tests on over 100 crystals, our DFT code's and VASP's mean charges of an element differed by 0.01 e in the median, and by about 0.3 e at most, in perchlorates, where our DFT code's match a calculation with all the electrons."}, "notes": ["Sites are numbered by element in the order of the structure's list, and are given only where an element's atoms differ by 0.05 e or more.", "A Bader charge is not an oxidation state: in a salt it's usually smaller, and in an alloy it also counts how the atoms share the space.", "Our own script averages the atoms' charges, and gives any maximum of the density on a bond between two like atoms of a non-metal or metalloid to those atoms.", "The remaining notes are on the crystal's structure and ground state.", "The gap in r²SCAN+rVV10 is typically 20 to 30% too narrow, by our tests."], "values": {"mean_charges_e": {"Cu": 0.78, "C": 0.57, "N": -1.43, "H": 0.12}, "charges_of_unlike_sites_e": {"C1": 0.69, "C2": 0.06, "C3": 0.96, "N1": -1.46, "N2": -1.39}, "mean_basin_volumes_Å3": {"Cu": 12.8, "C": 11.0, "N": 20.1, "H": 6.2}}, "structure": {"cell": {"a": 8.327, "b": 7.955, "c": 7.504, "beta": 117.07}, "sites": [["Cu", "4e", 0.1137, 0.0614, 0.1542], ["C", "4e", 0.0126, 0.1417, 0.8457], ["C", "4e", 0.2914, 0.5557, 0.1773], ["C", "4e", 0.4799, 0.5506, 0.2277], ["N", "4e", 0.0604, 0.2461, 0.2808], ["N", "4e", 0.3686, 0.0475, 0.2309], ["H", "4e", 0.2277, 0.6655, 0.0845], ["H", "4e", 0.2239, 0.0577, 0.595], ["H", "4e", 0.2742, 0.5627, 0.313]], "relaxed_in": "r²SCAN+rVV10", "starting_structure": "a measured one from the Crystallography Open Database"}, "ground_state": {"method": "r²SCAN+rVV10", "program": "our DFT code", "energy_above_hull_meV_per_atom": 269, "magnetic_order": "none"}, "notes_on_the_results": {"notes": ["The basins leave out 6% of the cell, where the density is under 0.001 electrons per bohr³.", "The remaining notes are on the crystal's structure and ground state.", "Its volume ends 8% smaller than in the measured structure from which it began. The calculation leaves out thermal and zero-point expansion."]}, "run_times": {"this_property": ["Our DFT code, r²SCAN+rVV10 single point with Bader charges (36 atoms, 90 k-points): 27 s on 16 vCPUs (AMD EPYC)."]}}